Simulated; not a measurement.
{"formula": "MnGa", "space_group": "I4/mmm", "property": "electric field gradients and quadrupole couplings", "method": {"name": "r²SCAN", "program": "dft", "known_error": "In our tests on 74 crystals, none a known magnet or with a U, 83 quadrupole couplings lay typically 10% from the measured ones, but small ones can be far off, and in four salts with nearly degenerate d orbitals Fe's Mössbauer splittings were mostly 1.6 to 3 times too large."}, "notes": ["The gradients are for atoms at rest. Vzz is the tensor's principal value of largest size. A coupling is the size of eQVzz/h, for the isotope's tabulated quadrupole moment Q (Stone, IAEA, INDC(NDS)-0833, 2021).", "The gradients are those of the magnetic state, whose order, uneven filling of the orbitals or slight distortion can give a site a gradient or an asymmetry that the structure's symmetry forbids. Where it makes a site's atoms differ, the largest is given. An NQR line leaves out the hyperfine field of that order, which would split it.", "The remaining notes are on the crystal's structure and ground state.", "r²SCAN can give a metal moments that are too large, or that the real one lacks, and can choose the wrong order.", "r²SCAN's large moments on Mn made several metals' volumes over 5% too large in our tests."], "caution": "Some of these results are doubtful; see the notes after them.", "structure": {"cell": {"a": 2.841, "c": 15.675}, "sites": [["Mn", "4e", 0, 0, 0.1938], ["Ga", "4e", 0, 0, 0.4206]], "relaxed_in": "r²SCAN", "starting_structure": "a calculated one from the Alexandria database"}, "values": {"sites": {"Mn": {"Vzz_1e21_V_per_m2": -1.38, "asymmetry": 0.0, "isotope": "55Mn", "quadrupole_coupling_size_MHz": 11.0, "highest_NQR_line_MHz": 3.3}, "Ga": {"Vzz_1e21_V_per_m2": -7.0, "asymmetry": 0.0, "Vzz_axis": "along c (towards a neighbouring Ga)", "isotope": "69Ga", "quadrupole_coupling_size_MHz": 29.0, "highest_NQR_line_MHz": 14.5}}}, "ground_state": {"method": "r²SCAN", "program": "dft", "energy_above_hull_meV_per_atom": 119, "magnetic_order": "antiferromagnetic"}, "notes_on_the_results": {"notes": ["By Löwdin's projections, Ga's p orbital along the axis of Vzz holds 0.92 electrons, and the two across it 0.71 each on average. These counts move charge from anions to cations, so they compare only between sites with like neighbours, and to about 0.03 electron. In our tests such counts followed large changes of a gradient, but not always those of about 10%.", "At Mn, a coarser mesh of k-points may change the gradient by up to a quarter, or by 0.04 × 10²¹ V/m² where it is small.", "The remaining notes are on the crystal's structure and ground state.", "The crystal lies 119 meV per atom above another structure of this formula, one from the Materials Project in space group P4/mmm."]}, "run_times": {"this_property": ["r²SCAN single point with electric field gradients, 2 runs (4 atoms, spin-polarised): 59 s (6,400 k-points) and 2.8 min (16,000 k-points) on 16 vCPUs (AMD EPYC).", "r²SCAN single point (4 atoms, 3,456 k-points, spin-polarised): 2.2 min on 4 vCPUs (AMD EPYC).", "Together these used 69 vCPU-minutes."]}}